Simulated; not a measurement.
{"formula": "Mg30ZnTiO32", "space_group": "P4/mmm", "property": "magnetic ground state among collinear orders", "method": {"name": "r²SCAN+U (U = 1.4 eV on Ti)", "program": "dft", "known_error": "On oxides and halides with a U in our tests, it told rightly whether a magnet has a net moment or is an antiferromagnet in 158 of 184, missed measured ordered moments by 0.3 μB on average, and gave an order to 10 of 11 that really have none. Its competing phases and elements may have used any of our builds. Put on one zero, their energies agreed within 0.13 meV per atom in nine of ten, but about one magnetic run in fifty ended in another state."}, "notes": ["The moments are spins alone, and a site's is that within a sphere whose radius is about 0.4 of its atom's shortest bond.", "In our tests on oxides, the gap in r²SCAN with a U missed measured ones by 0.5 eV on average, and was about as often too wide as too narrow."], "caution": "Some of these results are doubtful; see the notes after them.", "values": {"magnetic_order": "ferromagnetic", "kind_of_order_is_decided_in_this_method": false, "net_moment_μB_per_formula_unit": 2.0, "magnetisation_T": 0.039, "site_moments_μB": {"Ti": 1.34}}, "structure": {"cell": {"a": 8.432, "c": 8.435}, "sites": [["Mg", "1a", 0, 0, 0], ["Mg", "1c", 0.5, 0.5, 0], ["Mg", "2e", 0, 0.5, 0.5], ["Mg", "2f", 0, 0.5, 0], ["Mg", "4j", 0.2499, 0.2499, 0], ["Mg", "4k", 0.2487, 0.2487, 0.5], ["Mg", "8s", 0.2498, 0, 0.2499], ["Mg", "8t", 0.2488, 0.5, 0.2489], ["Zn", "1b", 0, 0, 0.5], ["Ti", "1d", 0.5, 0.5, 0.5], ["O", "2g", 0, 0, 0.2468], ["O", "2h", 0.5, 0.5, 0.2427], ["O", "4i", 0, 0.5, 0.2489], ["O", "4l", 0.2499, 0, 0], ["O", "4m", 0.2519, 0, 0.5], ["O", "4n", 0.2491, 0.5, 0], ["O", "4o", 0.2432, 0.5, 0.5], ["O", "8r", 0.2499, 0.2499, 0.2503]], "relaxed_in": "r²SCAN+U (U = 1.4 eV on Ti)", "starting_structure": "a calculated one from the Materials Project"}, "ground_state": {"method": "r²SCAN+U", "program": "dft", "energy_above_hull_meV_per_atom": 39}, "notes_on_the_results": {"notes": ["The magnetic order is undecided, since the lowest states are too close to rank with confidence. One of them has opposed spins and no net moment, and the values are for another. The spins lie 8.4 Å or more apart and hardly couple, so they would be paramagnetic at all but the lowest temperatures.", "This is the lowest state found from seven collinear starts. With the full k-points, and relaxed only where that promised a gain, the best other state, in which the share of Ti–Ti pairs that are opposed is 2/3 at 8.43 Å, lies within 0.1 meV per Ti of it.", "The electrons with a U may settle in several states, and this is the lowest that a search found in this cell. The orbitals with a U have less symmetry than the starting structure, and the atoms were free to follow."]}}